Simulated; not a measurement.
{"formula": "La2Rh4CuSb3", "space_group": "P-4m2", "property": "orbital make-up of the electronic states", "method": {"name": "r²SCAN, with Löwdin's projections of the states", "program": "our DFT code", "known_error": "In our tests on 61 crystals, our DFT code and VASP agreed within 0.05 eV on a centre and 1 point on a share nine times in ten, but another choice of orbitals often changes a share by 10 to 60% of itself, and typically moves a centre by 0.1 eV, or by 0.3 for an early metal's d and 0.7 for a metal's p."}, "notes": ["Our DFT code projects the states on free atoms' orbitals, made orthogonal by Löwdin's method, and our own script averages over energy, so counts and shares are approximate.", "A shell's centre is the mean energy of the middle 80% of its filled states, over all its element's atoms, and its marks are the means around their 10% and 90% points. Its count includes its share of the bonds, so a formally empty shell has one too.", "Energies are from the Fermi level, and states are counted down to −12 eV, or −17 for La 5d, Sb 5s and Sb 5p. A shell may have gaps between its marks, so its centre is a mean and needn't be a level. Weight in a distant band can pull a mark far out, and the centre too.", "Densities of states are of both spins, and are converged to about 5%, except beside narrow peaks and in dips. Those at the Fermi level are averaged over about 0.1 eV, so beside a steep edge they take in its tail.", "The rest of the states lies in shells that aren't named, such as most elements' outer s, or in no orbital, as between the atoms. Most metals' empty p shells aren't projected on, so their neighbours' counts and shares take in part of that weight.", "The d shell of La is wide enough to take in part of the neighbours' states, so its weight in the filled states and at the Fermi level can be too high.", "The f shell of La is empty in the free atom, so its count is mixed in from other states, and its weight in the filled states and at the Fermi level depends much on the projection.", "These states are calculated without spin–orbit coupling, which would split Sb 5p."], "structure": {"cell": {"a": 4.389, "c": 10.738}, "sites": [["La", "2g", 0, 0.5, 0.2629], ["Rh", "1a", 0, 0, 0], ["Rh", "1b", 0.5, 0.5, 0], ["Rh", "2g", 0, 0.5, 0.6263], ["Cu", "1c", 0.5, 0.5, 0.5], ["Sb", "1d", 0, 0, 0.5], ["Sb", "2g", 0, 0.5, 0.8643]], "relaxed_in": "r²SCAN", "starting_structure": "a calculated one from the Alexandria database"}, "values": {"filled_shells": {"La 5d": {"electrons_per_atom": 2.1, "centre_eV": -2.51, "lower_mark_eV": null, "upper_mark_eV": -0.4}, "La 4f": {"electrons_per_atom": 0.2, "centre_eV": -1.81, "lower_mark_eV": -4.6, "upper_mark_eV": -0.3}, "Rh 4d": {"electrons_per_atom": 8.5, "centre_eV": -2.59, "lower_mark_eV": -4.5, "upper_mark_eV": -1.1}, "Cu 3d": {"electrons_per_atom": 9.7, "centre_eV": -2.59, "lower_mark_eV": -3.5, "upper_mark_eV": -1.3}, "Sb 5s": {"electrons_per_atom": 1.5, "centre_eV": -10.28, "lower_mark_eV": -10.8, "upper_mark_eV": -6.5}, "Sb 5p": {"electrons_per_atom": 3.3, "centre_eV": -3.82, "lower_mark_eV": -5.4, "upper_mark_eV": -0.8}}, "states_at_the_fermi_level_per_eV_per_atom": 0.45, "mean_states_per_eV_per_atom_in_ranges_from_the_fermi_level": {"−1.5 to 0 eV": 0.75, "−0.3 to 0 eV": 0.46, "0 to 0.3 eV": 0.63, "0 to 1.5 eV": 0.51}, "shares_at_the_fermi_level_percent": {"Rh 4d": 47, "La 5d": 20, "Sb 5p": 19, "La 4f": 3, "Cu 3d": 3, "Sb 5s": 1, "the rest": 8}, "states_at_the_fermi_level_per_eV_per_atom_of_its_element": {"La 5d": 0.45, "La 4f": 0.063, "Rh 4d": 0.53, "Cu 3d": 0.12, "Sb 5s": 0.011, "Sb 5p": 0.28}}, "ground_state": {"method": "r²SCAN", "program": "our DFT code", "energy_above_hull_meV_per_atom": 0, "magnetic_order": "none"}, "notes_on_the_results": {"notes": ["Part of La 5d lies far down, among the s bands, which pull its lower mark down to −7.1 eV, so that isn't given as a value.", "Within 1.5 eV of the Fermi level the density of states, per eV and atom and averaged over about 0.1 eV, is highest (1.31) at the lower end of that range. Within 1.5 eV of the Fermi level it is lowest (0.39) at −0.10 eV."]}, "run_times": {"this_property": ["Our DFT code, r²SCAN single point with density of states (10 atoms, 256 k-points, 1,350-point k-mesh for the density of states): 37 s on 16 vCPUs (AMD EPYC)."]}}